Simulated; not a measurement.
{"material": "amorphous SiO₂/largely crystalline HfO₂ with an oxide layer of 50% Pr and 50% Ti, at 3.6×10¹⁴ cations/cm²", "family": "thinner and thicker dipole layers between amorphous silica and largely crystalline hafnia", "design": {"dopant": "Pr", "codopant": "Ti", "share": 50, "cations": 4}, "added_cations_1e14_per_cm2": {"Pr": 1.81, "Ti": 1.81}, "method": "Learned potentials made this structure. NEP89 quenched the two films, and PET-MAD relaxed them, and then, with every mass set to 25 u, melted the middle of the stack at 5000 K, held it at 3200 K for 4.5 ps, cooled it to 1400 K in 9 ps and then to 100 K, and relaxed it. r²SCAN in our DFT code at 500 eV (PAW, Γ point, dipole correction) then relaxed it for up to 12 steps, towards 0.12 eV/Å. Atoms tagged 0 stayed where the potentials put them, and those tagged 2 moved as one body. The undoped stacks' and crystalline oxides' values were calculated beforehand in our DFT code, with the same PAW files. A threshold shift is the vacuum step of a blank, which is the same stack with a layer of HfO₂, less this stack's. The learned potential is poor for open 4f shells, so it melted La in place of Pr, and only the DFT relaxation tells the two apart. There Pr is trivalent, with its 4f electrons held in the core, so their levels are left out of the gap. The blank's layer has as many cations as this one. What HSE06 adds to the blank is taken from a blank with eight. No cell was tested for whether bonds still join the silica to the hafnia.", "check_against_measurements": "At this dose the method failed its check. With La, Al and Y, mean shifts from the blank were 0.165 V off, where predicting no shift gives 0.166, though the three came out in the measured order. From the stack with no layer, which wasn't the check's zero, they were 0.05 V off. The measured values were interpolated or scaled from other doses, and the other elements and quantities are unchecked at this one. No measured shift was compared for Pr. Measured with Ti alone, in other stacks: about +0.25 V for 1 nm of its oxide (Maeng et al., Applied Physics Letters 96, 082905, 2010).", "limits": "There is no silicon channel, gate metal or fixed charge, and the layer was put at the interface by hand. The potentials have no explicit long-range electrostatics. PET-MAD's energies favour large dipoles more than r²SCAN's do, so it probably exaggerates differences between layers. The slab's free faces can set its gap. The melt's height is fixed by an assumed volume for each oxide, which the added thickness mostly repeats.", "note": "This is one small glass. Its step scatters from glass to glass by 0.6 to 1.2 V, depending on the layer, so only the mean of many is a prediction. A state's shares are as our DFT code divides it among the atoms, and another division would give other shares.", "caution": "Some of these results are doubtful; see the notes after them.", "zero_of_the_shifts": "The blank only adds HfO₂ to HfO₂, which should shift nothing, yet its vacuum step lies 0.21 ± 0.05 V from that of the stack with no layer, for an unknown cause. So the zero of these shifts is unsure by about that much, and those from the blank were mostly more negative than the measured ones.", "threshold_shift_of_all_cells_V": {"mean": -0.266, "standard_error": 0.067, "cells": 128, "mean_from_the_stack_with_no_layer": -0.053}, "r2SCAN": {"vacuum_step_hafnia_less_silica_eV": -0.259, "slab_gap_eV": 3.123, "highest_filled_state_shares": {"O": 0.93, "Si": 0.0, "Hf": 0.04, "Pr": 0.03, "Ti": 0.0}, "lowest_empty_state_shares": {"O": 0.26, "Si": 0.01, "Hf": 0.05, "Pr": 0.0, "Ti": 0.68}, "threshold_shift_V": -0.728, "largest_force_left_eV_per_angstrom": 0.078, "dopants": {"Pr": {"effective_coordination_number": 5.38, "oxygen_bond_angstrom": 2.438, "share_of_its_oxygens_on_Si": 0.38, "share_of_its_oxygens_on_Hf": 0.77}, "Ti": {"effective_coordination_number": 4.5, "oxygen_bond_angstrom": 1.896, "share_of_its_oxygens_on_Si": 0.1, "share_of_its_oxygens_on_Hf": 1.0}}, "Si_O_Si_bridges": 45, "oxygens_on_one_Si": 6, "O_O_bonds": 0}, "structure_from_the_learned_potentials": {"cell_angstrom": [10.5, 10.5, 28.0], "elements": "O O O O O O Si O O O O Si O Si O O O O O O Si Si O O O Si O O Si Si O O Si O O O Si Si O O O Si O Si O Si O O O O O Si Si Si O O Si Si O Si O Si O Si O O O Si O O O Si O O O Hf O O O Hf Hf Hf O O O Hf Hf O O O O O O O O O O O Hf O O Hf O Hf O Hf O O Hf Hf O O Hf O O Hf Hf Hf O O O O O Hf Hf Hf O O O O O O Hf O O O Hf Hf O O Hf Hf O O Pr Ti O O Ti O Pr O O O O", "tags": "10001101011011010100010001101011110100110100101110011000110110110010001012112222121121221212222111111221211221212112211222212111121221121112221211111111111", "positions_angstrom": [[10.158, 4.836, 12.796], [0.661, 9.747, 8.255], [6.392, 0.08, 5.99], [7.056, 6.276, 7.88], [8.319, 1.545, 12.405], [6.522, 4.7, 9.832], [3.548, 4.322, 8.502], [0.425, 0.911, 13.319], [1.014, 5.761, 5.632], [2.291, 8.72, 10.363], [2.358, 4.93, 12.258], [2.032, 4.522, 5.931], [3.704, 7.051, 11.785], [6.454, 9.312, 9.98], [0.21, 8.219, 6.137], [8.505, 2.1, 9.598], [8.786, 9.761, 6.98], [3.556, 5.325, 9.777], [6.623, 9.384, 8.404], [3.448, 2.837, 9.149], [7.683, 5.137, 8.811], [3.655, 8.58, 11.254], [4.848, 4.446, 7.533], [6.923, 8.059, 6.055], [3.56, 4.6, 5.279], [10.249, 6.307, 9.601], [4.953, 4.736, 11.948], [0.083, 6.417, 8.044], [1.668, 10.009, 9.56], [8.781, 2.547, 8.004], [7.418, 8.121, 10.474], [9.605, 0.908, 17.179], [3.856, 0.35, 13.513], [3.678, 9.402, 12.671], [0.452, 0.403, 5.877], [0.921, 2.878, 11.583], [10.4, 6.648, 6.434], [6.131, 1.59, 6.558], [0.725, 5.288, 10.375], [8.763, 6.984, 12.322], [1.228, 3.154, 5.482], [0.872, 4.469, 11.779], [7.602, 1.926, 7.117], [0.953, 1.858, 6.443], [10.122, 7.792, 10.24], [5.069, 4.354, 5.926], [8.783, 5.69, 9.842], [4.944, 8.937, 10.379], [6.393, 2.638, 11.242], [2.431, 1.623, 7.053], [10.278, 2.245, 7.497], [1.318, 1.378, 12.062], [7.623, 1.604, 10.941], [3.51, 1.493, 8.245], [5.62, 2.829, 5.606], [5.017, 1.381, 7.711], [8.722, 5.577, 13.057], [6.369, 4.23, 11.368], [8.871, 6.285, 5.947], [3.624, 5.483, 11.4], [1.052, 0.478, 10.709], [7.275, 6.494, 6.288], [7.494, 4.638, 12.496], [8.853, 8.133, 11.218], [2.263, 4.556, 7.543], [8.531, 4.134, 7.873], [6.865, 0.232, 10.581], [10.399, 9.663, 6.81], [6.222, 5.468, 5.534], [3.064, 0.186, 9.054], [2.833, 1.311, 12.65], [7.186, 9.444, 6.869], [2.252, 1.414, 17.143], [4.072, 10.21, 22.708], [5.79, 9.402, 16.961], [9.209, 7.931, 18.593], [9.309, 2.563, 20.707], [7.569, 7.77, 22.663], [7.574, 10.213, 22.711], [5.82, 3.811, 22.291], [5.778, 2.714, 18.481], [7.571, 1.152, 21.186], [5.866, 4.072, 16.8], [0.415, 9.234, 18.721], [4.07, 2.517, 22.658], [9.212, 0.038, 13.552], [4.075, 6.397, 21.185], [9.322, 0.033, 20.897], [0.598, 6.681, 19.018], [4.069, 4.96, 22.716], [7.58, 9.177, 18.822], [2.315, 2.557, 20.706], [0.575, 4.957, 22.721], [9.317, 7.811, 20.705], [5.824, 0.034, 20.894], [7.537, 1.342, 18.804], [5.782, 1.422, 16.794], [0.586, 6.58, 15.459], [2.35, 2.89, 18.528], [7.601, 6.62, 19.088], [0.437, 3.884, 18.534], [5.824, 9.062, 22.283], [5.817, 2.56, 20.703], [4.177, 5.486, 17.18], [7.57, 4.962, 22.72], [9.239, 2.652, 18.442], [7.492, 3.888, 18.956], [0.565, 2.515, 22.661], [9.319, 3.812, 22.295], [5.812, 8.046, 18.572], [5.823, 5.281, 20.901], [4.126, 1.386, 18.921], [7.572, 6.4, 21.191], [4.111, 6.688, 19.016], [8.836, 8.74, 16.699], [2.325, 9.059, 22.284], [0.575, 6.394, 21.188], [7.554, 10.448, 17.141], [3.972, 6.227, 15.314], [2.331, 7.806, 20.699], [7.564, 2.519, 22.664], [4.079, 7.768, 22.656], [9.323, 5.285, 20.908], [2.304, 8.151, 18.651], [4.071, 1.148, 21.183], [0.782, 5.526, 17.302], [2.38, 4.284, 16.968], [8.756, 3.654, 16.778], [0.653, 1.419, 19.098], [0.58, 7.765, 22.655], [8.456, 5.979, 14.608], [2.323, 5.279, 20.898], [9.322, 9.064, 22.288], [2.175, 9.436, 16.996], [3.572, 10.34, 15.038], [0.573, 10.206, 22.714], [7.526, 5.19, 17.458], [4.029, 0.112, 17.145], [5.972, 6.594, 17.184], [2.32, 0.031, 20.895], [0.57, 1.147, 21.188], [2.321, 3.811, 22.291], [4.136, 3.925, 18.713], [5.824, 7.81, 20.699], [2.64, 7.809, 14.936], [0.756, 0.26, 17.65], [2.4, 6.808, 17.207], [9.915, 8.764, 14.331], [9.462, 7.409, 15.396], [5.258, 1.127, 13.562], [6.628, 2.373, 14.669], [7.896, 0.524, 15.098], [9.284, 6.327, 17.207], [9.062, 9.556, 11.864], [4.042, 9.228, 18.711]]}, "structure_after_r2SCAN": {"cell_angstrom": [10.5, 10.5, 28.0], "elements": "O O O O O O Si O O O O Si O Si O O O O O O Si Si O O O Si O O Si Si O O Si O O O Si Si O O O Si O Si O Si O O O O O Si Si Si O O Si Si O Si O Si O Si O O O Si O O O Si O O O Hf O O O Hf Hf Hf O O O Hf Hf O O O O O O O O O O O Hf O O Hf O Hf O Hf O O Hf Hf O O Hf O O Hf Hf Hf O O O O O Hf Hf Hf O O O O O O Hf O O O Hf Hf O O Hf Hf O O Pr Ti O O Ti O Pr O O O O", "tags": "10001101011011010100010001101011110100110100101110011000110110110010001012112222121121221212222111111221211221212112211222212111121221121112221211111111111", "positions_angstrom": [[10.071, 4.628, 12.521], [0.661, 9.747, 8.255], [6.392, 0.08, 5.99], [7.056, 6.276, 7.88], [8.485, 1.503, 12.282], [6.478, 4.644, 9.743], [3.548, 4.322, 8.502], [0.631, 0.984, 13.299], [1.014, 5.761, 5.632], [2.394, 8.523, 10.071], [2.277, 4.845, 12.177], [2.032, 4.522, 5.931], [3.641, 6.958, 11.773], [6.566, 9.163, 9.97], [0.21, 8.219, 6.137], [8.542, 2.014, 9.551], [8.786, 9.761, 6.98], [3.54, 5.346, 9.748], [6.623, 9.384, 8.404], [3.448, 2.837, 9.149], [7.683, 5.137, 8.811], [3.707, 8.41, 11.029], [4.848, 4.446, 7.533], [6.923, 8.059, 6.055], [3.56, 4.6, 5.279], [10.287, 6.169, 9.584], [4.88, 4.547, 11.837], [0.083, 6.417, 8.044], [1.716, 9.905, 9.511], [8.781, 2.547, 8.004], [7.578, 7.984, 10.422], [9.815, 0.604, 16.562], [4.059, 0.284, 13.162], [3.681, 9.38, 12.31], [0.452, 0.403, 5.877], [1.009, 2.72, 11.351], [10.4, 6.648, 6.434], [6.131, 1.59, 6.558], [0.744, 5.032, 10.166], [8.816, 6.949, 12.518], [1.228, 3.154, 5.482], [0.864, 4.284, 11.603], [7.602, 1.926, 7.117], [0.953, 1.858, 6.443], [10.28, 7.564, 10.401], [5.069, 4.354, 5.926], [8.781, 5.645, 9.871], [5.083, 8.614, 10.259], [6.425, 2.504, 11.101], [2.431, 1.623, 7.053], [10.278, 2.245, 7.497], [1.47, 1.3, 11.971], [7.683, 1.482, 10.882], [3.51, 1.493, 8.245], [5.62, 2.829, 5.606], [5.017, 1.381, 7.711], [8.676, 5.361, 12.918], [6.291, 4.08, 11.233], [8.871, 6.285, 5.947], [3.58, 5.383, 11.38], [1.124, 0.23, 10.766], [7.275, 6.494, 6.288], [7.421, 4.542, 12.316], [8.963, 8.002, 11.259], [2.263, 4.556, 7.543], [8.531, 4.134, 7.873], [6.933, 0.077, 10.614], [10.399, 9.663, 6.81], [6.222, 5.468, 5.534], [3.064, 0.186, 9.054], [3.015, 1.32, 12.428], [7.186, 9.444, 6.869], [2.465, 1.174, 16.552], [4.287, 9.947, 22.077], [5.981, 9.139, 16.412], [9.418, 7.647, 18.002], [9.524, 2.3, 20.076], [7.783, 7.507, 22.032], [7.789, 9.949, 22.08], [6.034, 3.548, 21.66], [5.984, 2.539, 17.914], [7.786, 0.889, 20.555], [6.042, 3.835, 16.084], [0.6, 8.961, 18.09], [4.285, 2.254, 22.027], [9.491, -0.051, 13.408], [4.29, 6.134, 20.554], [9.536, -0.23, 20.266], [0.857, 6.403, 18.4], [4.284, 4.697, 22.085], [7.803, 8.902, 18.261], [2.53, 2.294, 20.075], [0.79, 4.694, 22.09], [9.531, 7.548, 20.074], [6.038, -0.229, 20.263], [7.768, 1.098, 18.267], [6.005, 1.173, 16.327], [0.745, 6.339, 14.8], [2.556, 2.651, 17.899], [7.8, 6.35, 18.428], [0.595, 3.62, 17.796], [6.039, 8.799, 21.652], [6.032, 2.297, 20.072], [4.38, 5.262, 16.441], [7.784, 4.698, 22.089], [9.416, 2.395, 17.773], [7.729, 3.678, 18.232], [0.78, 2.252, 22.03], [9.533, 3.548, 21.664], [6.022, 7.75, 17.965], [6.038, 5.018, 20.27], [4.314, 1.166, 18.352], [7.786, 6.137, 20.56], [4.309, 6.434, 18.357], [8.935, 8.406, 16.094], [2.54, 8.796, 21.653], [0.79, 6.131, 20.557], [7.691, 10.209, 16.663], [4.161, 6.036, 14.64], [2.546, 7.543, 20.068], [7.779, 2.255, 22.033], [4.293, 7.504, 22.025], [9.538, 5.022, 20.278], [2.53, 7.877, 18.045], [4.286, 0.885, 20.552], [1.025, 5.295, 16.653], [2.602, 4.042, 16.326], [8.78, 3.196, 16.024], [0.849, 1.181, 18.473], [0.795, 7.502, 22.024], [8.424, 5.591, 14.488], [2.538, 5.016, 20.267], [9.537, 8.8, 21.658], [2.399, 9.19, 16.436], [3.791, 10.149, 14.623], [0.788, 9.943, 22.083], [7.747, 4.982, 16.677], [4.251, -0.125, 16.661], [6.187, 6.343, 16.526], [2.534, -0.232, 20.264], [0.785, 0.884, 20.557], [2.536, 3.547, 21.66], [4.345, 3.69, 18.064], [6.039, 7.546, 20.068], [2.758, 7.72, 14.386], [0.97, -0.0, 17.058], [2.606, 6.593, 16.536], [10.421, 8.711, 14.019], [9.654, 7.243, 14.81], [5.476, 0.975, 13.158], [6.906, 2.254, 14.322], [8.014, 0.243, 14.696], [9.564, 6.058, 16.625], [9.163, 9.474, 11.759], [4.252, 8.971, 18.171]]}, "notes_on_the_results": {"known_limit": "Where our DFT code holds a lanthanide's 4f shell in the core, it uses pslibrary's PAW files with an added f projector. That projector was set by agreement with VASP, so a repeat in VASP isn't wholly independent. "}, "run_times": ["melt and quench of 2 cells with the learned potential PET-MAD, 64 runs (155 atoms): 2,982 to 7,378 s each on 4 vCPUs (AMD EPYC, Intel Xeon).", "r²SCAN relaxation in our DFT code, 128 runs (155 atoms): 131 to 1,157 s each on 16 vCPUs (AMD EPYC, Intel Xeon).", "HSE06 single point in our DFT code, 4 runs (155 atoms): 582 to 663 s each on 16 vCPUs (AMD EPYC)."]}